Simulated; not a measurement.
{"film": "hydrogenated amorphous silicon, with 10% H", "guest": "Y", "method": "Plane-wave PAW DFT in our DFT code, at Γ, in fixed periodic cells with one added atom of the guest. Many starts were proposed by a learned potential, and r²SCAN found every structure here, with a cutoff of 330 eV, coarse grids and a held total spin. Energies are single points at those structures, with a free spin and the program's search for lower electronic states, in r²SCAN, r²SCAN+rVV10 and PBEsol at 570 eV, and in HSE06 and DD-PBE0 at 510 eV. (The cutoffs are smooth, and the program's warnings quote their upper ends, 10% higher.) Another method may prefer another site, spin or path than r²SCAN's. DD-PBE0 is PBE0 with 1/ε∞ of exact exchange, here 0.09. A full shell with a wide gap was tested for a magnetic state only in r²SCAN. There is no spin–orbit coupling, and no thermal or zero-point term. A cell's highest filled and lowest empty Kohn–Sham levels are given where they lie at the guest, shifted for its images, which can put them outside the gap.", "cells": "The film is modelled by 6 periodic cells, with no surface, which were chosen from 20 for a low energy, a wide gap and few dangling bonds. First learned NEP potentials quenched them from the melt at a median rate of about 20 K/ps and a chosen density, with springs against gas molecules, and the learned PET-MAD-S 1.6 annealed those. r²SCAN, in an earlier build of our DFT code, then aged each by keeping whichever of over 100 local disturbances lowered it, and r²SCAN+rVV10 relaxed it to zero stress. This record uses 3 of them.", "check_against_measurements": "We found no measured energy of solution or charge level to check these against. Ten ions' bonds in silica, two silicate glasses and As₂Se₃ were a mean of 3.7% from those in X-ray absorption, and mostly too long, which missed our mark of 3%. The measured ions have compensating charges nearby, which these lack, and six are in a glass of another composition.", "known_errors": "Cells scatter by a median 0.14 eV, and in 10 trials another seed's first search moved the stablest energy by a mean of 0.15 eV (each about 6% of a typical one), and at worst by 0.65 eV. In cells four times as large, 9 energies at charge +1 moved by a mean of 0.02 eV (about 1%), 16 at +2 by 0.10 eV (2%), and 10 at higher charges by 0.25 eV (5%), and at worst by 0.53 eV. About a tenth of charged sites have a potential that is centred away from the guest, and can be further off. VASP's r²SCAN, at the same structures, differed from 21 energies of solution by a mean of 0.04 eV (1.5%). A search twice as hard found a site over 0.1 eV lower for 16 of 81 charges, and ended that much higher for 3. Real films have rarer and deeper sites, and other defects, than a few small cells do, and their density may differ.", "film_alone": {"atoms_in_a_cell": {"H": 12, "Si": 108}, "density_g_per_cm3": 2.16, "r²SCAN_permittivity_at_Γ_as_a_median_of_three_cells": {"static": 11.52, "optical": 11.04}, "gap_at_Γ_eV": {"r²SCAN": 1.27, "r²SCAN+rVV10": 1.26, "PBEsol": 1.04, "HSE06": 1.65, "DD-PBE0": 1.51}}, "definitions": "An energy of solution is that of moving one atom from its own crystal (hcp Y, relaxed in each semilocal method on a dense mesh), or from the vacuum, to the lowest site found in a cell. Any electrons go to or from the middle of that method's gap. A real contact sets another Fermi level, and each eV higher adds the charge × 1 eV, so a negative energy needn't mean that the metal dissolves. A charge is the whole cell's, and needn't be the guest's oxidation state. Its images are corrected by Kumagai and Oba's scheme. Charges from 0 to +3 were tried. A learned potential relaxed over 100 starts in a cell, in its voids and its bonds, and at each charge r²SCAN relaxed the lowest few and some others. In cell 3 r²SCAN also started from low sites found there for Mg. The guest replaces no atom, so a slow reaction with the film could end lower. A charge has values only if r²SCAN leaves no loose electron, hole or spin in the film in at least half of the cells, though the film's own bonds may take up or give a pair of electrons. A level under 0 or over the gap lies in a band. Two of the film's atoms count as bonded up to 0.33 Å over their covalent radii's sum, unless both are Si, Ge, B or P and they share two or more N, O or C neighbours. A bond is listed as broken or made only if their distance also changes by over 0.5 Å, and a metal's contacts with metals, Si or Ge aren't listed.", "stablest_charge_at_mid-gap": {"r²SCAN": "+1", "r²SCAN+rVV10": "+1", "PBEsol": "+1", "HSE06": "+1", "DD-PBE0": "+1"}, "its_mean_energy_of_solution_eV": {"from_its_crystal": {"r²SCAN+rVV10": -1.47, "PBEsol": -1.36}, "from_the_free_atom": {"r²SCAN": -5.44, "r²SCAN+rVV10": -5.81, "PBEsol": -5.97, "HSE06": -5.2, "DD-PBE0": -5.22}}, "references'_moments_μB": {"the_free_atom": 1.0, "an_atom_of_its_crystal": {"r²SCAN": 0.7, "r²SCAN+rVV10": 0.6, "PBEsol": 0.0}}, "mean_charge_levels_over_the_valence_edge_eV": {"r²SCAN": {"+3/+2": 0.04, "+2/+1": 0.15}, "r²SCAN+rVV10": {"+3/+2": 0.06, "+2/+1": 0.14, "+1/0": 0.75}, "PBEsol": {"+3/+1": 0.05, "+1/0": 0.63}, "HSE06": {"+3/+2": 0.28, "+2/+1": 0.32, "+1/0": 1.0}, "DD-PBE0": {"+3/+1": 0.25, "+1/0": 0.89}}, "methods_agree_on": {"the_stablest_charge": true, "the_sign_from_its_crystal": true, "the_sign_from_the_free_atom": true}, "by_charge": {"0": {"mean_from_its_crystal_eV": {"r²SCAN": -1.2, "r²SCAN+rVV10": -1.35, "PBEsol": -1.24}, "mean_from_the_free_atom_eV": {"r²SCAN": -5.31, "r²SCAN+rVV10": -5.69, "PBEsol": -5.86, "HSE06": -5.02, "DD-PBE0": -5.09}, "r²SCAN_lowest_sites": {"cell 1": {"from_its_crystal_eV": -1.75, "film's_bonds_changed": {"broken": {"Si–Si": 3}, "made": {"Si–Si": 1}}, "neighbours_Å": "Si 2.76, Si 2.82, Si 3.03, Si 3.12, Si 3.14, Si 3.15, Si 3.21, Si 3.26, Si 3.31, Si 3.36", "cell's_moment_μB": 1.0, "guest's_Hirshfeld_moment_μB": 0.02, "atoms_within_3.6_Å_of_the_guest_xyz": "Si 0.05 1.14 2.52; Si -0.41 -2.06 -1.87; Si -1.52 -1.98 1.72; Si -1.52 1.37 -2.35; Si -3.03 -0.39 0.71; Si -2.59 1.75 -0.30; Si 2.13 -0.05 2.41; Si 0.62 2.43 -2.08; Si 3.30 -0.08 0.25; Si 2.63 1.91 -0.88"}, "cell 2": {"from_its_crystal_eV": -0.63, "film's_bonds_changed": {"broken": {"Si–Si": 1}}, "neighbours_Å": "Si 2.78, Si 2.90, Si 2.90, Si 2.96, Si 3.00, Si 3.23, Si 3.30, Si 3.37, Si 3.40", "cell's_moment_μB": 1.0, "guest's_Hirshfeld_moment_μB": 0.16, "atoms_within_3.6_Å_of_the_guest_xyz": "Si 0.39 2.57 0.98; Si -2.17 0.09 1.92; Si 2.82 0.45 0.50; Si 0.72 -2.48 -1.44; Si 2.41 -1.78 0.19; Si 0.15 1.47 -2.87; Si -0.16 -0.55 3.25; Si 0.98 2.96 -1.25; Si -2.41 -2.13 0.99; Si 0.03 -1.02 -3.24; Si 1.57 -2.09 2.47"}, "cell 3": {"from_its_crystal_eV": -1.21, "film's_bonds_changed": {"broken": {"Si–Si": 2}, "made": {"Si–Si": 1}}, "neighbours_Å": "H 2.20, Si 2.69, Si 2.79, Si 2.97, Si 3.11, Si 3.22", "cell's_moment_μB": 1.0, "guest's_Hirshfeld_moment_μB": 0.23}}}, "+1": {"mean_from_its_crystal_eV": {"r²SCAN+rVV10": -1.47, "PBEsol": -1.36}, "mean_from_the_free_atom_eV": {"r²SCAN": -5.44, "r²SCAN+rVV10": -5.81, "PBEsol": -5.97, "HSE06": -5.2, "DD-PBE0": -5.22}, "r²SCAN_lowest_sites": {"cell 1": {"from_its_crystal_eV": -1.7, "charge_correction_in_that_eV": 0.19, "film's_bonds_changed": {"broken": {"Si–Si": 2}, "made": {"Si–Si": 1}}, "neighbours_Å": "Si 2.75, Si 2.87, Si 3.00, Si 3.13, Si 3.17, Si 3.17, Si 3.20, Si 3.32, Si 3.32, Si 3.40", "cell's_moment_μB": 0, "atoms_within_3.6_Å_of_the_guest_xyz": "Si 0.04 1.17 2.49; Si -0.43 -2.07 -1.95; Si -1.50 -1.94 1.72; Si -3.01 -0.30 0.78; Si -1.50 1.49 -2.35; Si -2.59 1.81 -0.29; Si 2.13 -0.01 2.39; Si 0.65 2.49 -2.10; Si 3.31 -0.05 0.25; Si 2.64 1.94 -0.89"}, "cell 2": {"from_its_crystal_eV": -0.98, "charge_correction_in_that_eV": 0.19, "film's_bonds_changed": {"broken": {"Si–Si": 1}}, "neighbours_Å": "Si 2.77, Si 2.87, Si 2.96, Si 3.02, Si 3.06, Si 3.12, Si 3.27, Si 3.33, Si 3.43, Si 3.51", "cell's_moment_μB": 0, "highest_filled_level": {"over_the_film's_valence_edge_eV": 0.08, "share_on_the_guest": 0.12}, "atoms_within_3.6_Å_of_the_guest_xyz": "Si 0.39 2.52 1.08; Si 2.78 0.38 0.61; Si 0.69 -2.55 -1.34; Si 2.37 -1.85 0.29; Si -2.21 -0.06 2.11; Si 0.12 1.41 -2.78; Si 0.96 2.90 -1.15; Si 0.00 -1.09 -3.15; Si -0.17 -0.61 3.37; Si -2.51 -2.19 1.10"}, "cell 3": {"charge_correction_in_that_eV": 0.25, "film's_bonds_changed": {"broken": {"Si–Si": 6}, "made": {"Si–Si": 5}}, "neighbours_Å": "H 2.26, H 2.35, H 2.42, H 2.46, H 2.47, Si 2.89, Si 2.90, Si 2.95", "cell's_moment_μB": 0, "atoms_within_3.6_Å_of_the_guest_xyz": "H -1.39 0.52 -1.71; H -1.64 -0.45 1.62; H -1.30 -1.52 -1.36; H 0.49 -0.25 2.40; H 0.70 -1.12 -2.08; H 0.34 -2.78 -0.29; Si 2.78 -0.75 0.24; Si 0.90 2.75 -0.10; Si 2.46 1.16 -1.15; Si -1.16 -2.73 -0.44; Si 2.02 -0.06 2.34; H -3.14 -0.14 -0.59; Si -2.04 -1.93 1.54; Si -1.57 1.54 -2.82"}}}, "+2": {"mean_from_its_crystal_eV": {"r²SCAN+rVV10": -0.99}, "mean_from_the_free_atom_eV": {"r²SCAN": -4.95, "r²SCAN+rVV10": -5.32, "PBEsol": -5.45, "HSE06": -4.7, "DD-PBE0": -4.71}, "r²SCAN_lowest_sites": {"cell 1": {"from_its_crystal_eV": -1.07, "charge_correction_in_that_eV": 0.58, "film's_bonds_changed": {"broken": {"Si–Si": 2}, "made": {"Si–Si": 1}}, "neighbours_Å": "Si 2.76, Si 2.88, Si 3.12, Si 3.17, Si 3.19, Si 3.19, Si 3.20, Si 3.25, Si 3.27, Si 3.31", "cell's_moment_μB": 1.0, "guest's_Hirshfeld_moment_μB": 0.04, "atoms_within_3.6_Å_of_the_guest_xyz": "Si -0.04 1.07 2.54; Si -0.51 -2.12 -1.87; Si -1.58 1.39 -2.30; Si -2.65 1.74 -0.24; Si -3.05 -0.37 0.86; Si 2.05 -0.11 2.45; Si 0.58 2.40 -2.04; Si 3.23 -0.16 0.31; Si 2.57 1.85 -0.83; Si -1.71 -2.14 1.87"}, "cell 2": {"from_its_crystal_eV": -0.43, "charge_correction_in_that_eV": 0.61, "film's_bonds_changed": "none", "neighbours_Å": "Si 2.85, Si 2.94, Si 2.95, Si 3.00, Si 3.02, Si 3.11, Si 3.30, Si 3.40, Si 3.48", "cell's_moment_μB": 1.0, "guest's_Hirshfeld_moment_μB": 0.18, "lowest_empty_level": {"over_the_film's_valence_edge_eV": 0.19, "share_on_the_guest": 0.13}, "atoms_within_3.6_Å_of_the_guest_xyz": "Si 0.72 2.53 1.09; Si 2.81 0.52 0.67; Si 0.82 -2.52 -1.30; Si -2.05 -0.06 2.20; Si 2.43 -1.77 0.35; Si 0.35 1.43 -2.74; Si 0.20 -1.06 -3.12; Si -2.33 -2.18 1.17; Si 1.21 2.96 -1.16; Si 0.01 -0.56 3.44"}, "cell 3": {"charge_correction_in_that_eV": 0.66, "film's_bonds_changed": {"broken": {"Si–Si": 6}, "made": {"Si–Si": 5}}, "neighbours_Å": "H 2.26, H 2.36, H 2.43, H 2.44, H 2.48, H 2.81, Si 2.88, Si 2.89, Si 2.94", "cell's_moment_μB": 1.0, "atoms_within_3.6_Å_of_the_guest_xyz": "H -1.40 0.52 -1.70; H -1.69 -0.42 1.60; H 0.70 -1.11 -2.05; H -1.30 -1.55 -1.36; H 0.48 -0.26 2.42; H 0.33 -2.78 -0.24; Si 2.77 -0.76 0.26; Si 0.89 2.75 -0.09; Si 2.46 1.16 -1.13; Si -1.17 -2.74 -0.42; Si 2.00 -0.07 2.36; Si -2.08 -1.90 1.52; H -3.16 -0.16 -0.58; Si -1.57 1.55 -2.80"}}}, "+3": {"mean_from_its_crystal_eV": {"r²SCAN": -0.24, "r²SCAN+rVV10": -0.42, "PBEsol": -0.41}, "mean_from_the_free_atom_eV": {"r²SCAN": -4.35, "r²SCAN+rVV10": -4.76, "PBEsol": -5.02, "HSE06": -4.15, "DD-PBE0": -4.21}, "r²SCAN_lowest_sites": {"cell 1": {"from_its_crystal_eV": -0.41, "charge_correction_in_that_eV": 1.24, "film's_bonds_changed": "none", "neighbours_Å": "Si 2.86, Si 2.91, Si 2.99, Si 3.03, Si 3.05, Si 3.08, Si 3.12, Si 3.17, Si 3.28", "cell's_moment_μB": 0, "atoms_within_3.6_Å_of_the_guest_xyz": "Si -0.69 -2.19 -1.70; Si -2.37 0.20 1.68; Si -0.32 1.05 2.79; Si -1.73 1.33 -2.10; Si 0.42 2.37 -1.88; Si 2.42 1.80 -0.64; Si 3.07 -0.23 0.50; Si 1.79 -0.19 2.61; Si -2.75 1.78 -0.04"}, "cell 2": {"from_its_crystal_eV": -0.12, "charge_correction_in_that_eV": 1.27, "film's_bonds_changed": "none", "neighbours_Å": "H 2.10, H 2.36, H 2.37, Si 2.98, Si 3.12, Si 3.14, Si 3.15, Si 3.16, Si 3.18, Si 3.40, Si 3.45", "cell's_moment_μB": 0}, "cell 3": {"from_its_crystal_eV": -0.2, "charge_correction_in_that_eV": 1.38, "film's_bonds_changed": {"broken": {"Si–Si": 5}, "made": {"Si–Si": 4}}, "neighbours_Å": "H 2.32, H 2.40, H 2.47, H 2.49, H 2.51, H 2.57, H 2.61, Si 3.07, Si 3.27, Si 3.49", "cell's_moment_μB": 0, "atoms_within_3.6_Å_of_the_guest_xyz": "H -0.76 -1.93 -1.04; H -2.17 0.77 0.69; H -0.41 0.78 2.31; H 1.03 -1.19 -1.94; H -1.35 -0.97 1.88; H 0.79 -2.15 1.15; H 0.76 2.50 -0.04; Si -2.29 -1.77 -0.95; Si -0.46 2.90 -0.87; Si -0.67 1.34 -2.67; Si 3.12 0.86 -0.52; Si -2.36 2.25 0.36; Si 0.87 -0.34 -3.19; Si -2.50 -1.81 1.35; Si -2.70 0.15 -2.21"}}}}, "doubts": ["Some of these results are doubtful; see the notes after them."], "notes_on_the_results": {"doubts": ["At charge 0 in cell 1, in r²SCAN, r²SCAN+rVV10, PBEsol, HSE06 and DD-PBE0, much of the spin lies in the film, away from the guest.", "At charge 0 in cell 2, the program questions the state or energy in HSE06 and DD-PBE0 (gap_may_close).", "At charge 0 in cell 3, a site that was lower only by the film's own settling was passed over.", "At charge 0 in cell 3, the film ends 0.25 eV lower in r²SCAN once the guest is taken out again, and that gain isn't counted.", "At charge +1 in cell 3, the film ends 0.66 eV lower in r²SCAN once the guest is taken out again, and that gain isn't counted.", "At charge +2 in cell 3, in r²SCAN, r²SCAN+rVV10, PBEsol, HSE06 and DD-PBE0, much of the spin lies in the film, away from the guest.", "At charge +2 in cell 3, the film is close to its structure at another charge, which ends 0.66 eV lower in r²SCAN once the guest is taken out, and that gain isn't counted here either.", "At charge +2, the cells' sites rank quite differently in PBEsol than in r²SCAN, so the mean there is probably too high, and its levels unsure.", "At charge +3 in cell 3, the film ends 1.07 eV lower in r²SCAN once the guest is taken out again, and that gain isn't counted.", "At charge +3, the cells' sites rank quite differently in PBEsol than in r²SCAN, so the mean there is probably too high, and its levels unsure."]}, "run_times": ["the guest's starting places, by geometry alone, 3 runs: 21 to 22 s each on 4 vCPUs (Intel Xeon).", "relaxations with a learned potential, and not DFT, 24 runs (121 atoms): 4 to 19 s each on one shared H100.", "relaxations at each charge, in r²SCAN at the searches' cutoff, in our DFT code, 3 runs (121 atoms): 1,873 to 8,336 s each on 16 vCPUs (AMD EPYC, Intel Xeon).", "single points in r²SCAN, then r²SCAN+rVV10, then PBEsol, with the search for lower states, in our DFT code, 15 runs (120 to 121 atoms): 88 to 595 s each on 8 vCPUs (AMD EPYC, AMD EPYC 9755, Intel Xeon 6975P-C).", "single points in HSE06, then DD-PBE0, with the search for lower states, in our DFT code, 3 runs (120 atoms): 24 to 35 s each on one H200.", "relaxations of the film with the guest taken out, in r²SCAN at the searches' cutoff, in our DFT code, 6 runs (120 atoms): 582 to 3,105 s each on 4 vCPUs (AMD EPYC 9755, Intel Xeon).", "single points in r²SCAN, with the search for lower states, in our DFT code, 6 runs (120 atoms): 62 to 356 s each on 8 vCPUs (AMD EPYC 9755, Intel Xeon 6975P-C).", "single points in HSE06, then DD-PBE0, with the search for lower states, in our DFT code, 12 runs (121 atoms): 22 to 58 s each on one H100.", "relaxations at each charge, in r²SCAN at the searches' cutoff, in our DFT code, 5 runs (121 atoms): 64 to 1,803 s each on 4 vCPUs (AMD EPYC 9755).", "the free atom in r²SCAN, in our DFT code (1 atoms): 145 s on 8 vCPUs (AMD EPYC).", "the free atom in r²SCAN+rVV10, in our DFT code (1 atoms): 207 s on 8 vCPUs (AMD EPYC).", "the free atom in PBEsol, in our DFT code (1 atoms): 84 s on 8 vCPUs (AMD EPYC).", "the free atom in HSE06, in our DFT code (1 atoms): 171 s on 8 vCPUs (AMD EPYC).", "the free atom in DD-PBE0, in our DFT code (1 atoms): 86 s on 8 vCPUs (AMD EPYC).", "the guest's own crystal, relaxed in r²SCAN, in our DFT code (2 atoms): 64 s on 8 vCPUs (AMD EPYC).", "the guest's own crystal, relaxed in r²SCAN+rVV10, in our DFT code (2 atoms): 63 s on 8 vCPUs (AMD EPYC).", "the guest's own crystal, relaxed in PBEsol, in our DFT code (2 atoms): 26 s on 8 vCPUs (AMD EPYC)."]}